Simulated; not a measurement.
{"formula": "CdH2SBr2", "space_group": "Cmc2_1", "property": "refractive index and optical absorption", "method": {"name": "r²SCAN+rVV10 by independent particles, moved to HSE06's gap, without excitons, local fields, phonons or spin–orbit coupling", "program": "dft", "known_error": "In our tests on 54 crystals with direct gaps over 1.2 eV, it missed the refractive index measured below the gap by 3% on average, while Abbe numbers were about a quarter too high, and absorption near the edge was often only half the measured."}, "notes": ["Local fields would lower the index and the absorption most for light polarised perpendicular to its chains.", "The onsets share the error of HSE06's gap. In our tests on 150 semiconductors to which it gave 1 to 4 eV, HSE06 missed the measured gap by 0.3 eV on average, and was up to about 1 eV too narrow in ionic ones.", "The remaining notes are on the crystal's structure and ground state.", "The gap in r²SCAN+rVV10 is typically 20 to 30% too narrow, by our tests."], "caution": "Some of these results are doubtful; see the notes after them.", "structure": {"cell": {"a": 10.815, "b": 7.266, "c": 6.534}, "sites": [["Cd", "4a", 0, 0.1032, 0], ["H", "8b", 0.0909, 0.321, 0.3744], ["S", "4a", 0, 0.3856, 0.2505], ["Br", "8b", 0.1671, 0.1279, 0.6931]], "relaxed_in": "r²SCAN+rVV10", "starting_structure": "a calculated one from the Alexandria database"}, "values": {"refractive_index_at_long_wavelengths": 1.94, "electronic_permittivity": 3.75, "refractive_index_at_589_nm": 1.99, "refractive_index_at_589_nm_by_polarisation": {"along a": 2.0, "along b": 1.94, "along c": 2.03}, "birefringence_at_long_wavelengths": 0.087, "birefringence_at_589_nm": 0.094, "abbe_number": 25, "onset_of_direct_absorption_at_1_per_μm_eV": 4.22, "onset_above_band_gap_eV": 0.26, "onset_of_direct_absorption_at_10_per_μm_eV": 4.9, "direct_absorption_at_589_nm_per_μm": 0, "efficiency_of_an_ideal_solar_cell_0.5_μm_thick_by_direct_absorption_percent": 0.0}, "ground_state": {"method": "r²SCAN+rVV10", "program": "dft", "energy_above_hull_meV_per_atom": 39, "magnetic_order": "none"}, "notes_on_the_results": {"notes": ["Every transition is moved up by 0.69 eV, which makes the least direct gap 4.16 eV, as in HSE06. The band gap in HSE06 is 3.96 eV, and without phonons nothing is absorbed between the two.", "The transition across r²SCAN+rVV10's least direct gap, at Γ, is allowed: its Kane energy 2|p|²/m is 2.48 eV, as a mean over polarisations (0.00 along a, 7.4 along b and 0.00 along c). Another strong transition lies only 0.14 eV higher, and isn't counted.", "Some polarisation reaches 1 per μm at 4.16 eV, and at 4.38 eV all of them do, a spread of 0.22 eV. By axis, it is first reached at 4.32 eV along a, 4.16 eV along b and 4.38 eV along c.", "Up to 11 eV, the mean ε₂, smoothed by 0.1 eV, has 5 peaks, of which the lowest in energy and the most prominent are 3.3 at 5.6 eV, 5.1 at 6.3 eV, 5.1 at 8.5 eV and 4.6 at 10.3 eV.", "Spin–orbit coupling, which is left out, narrows the band gap by 0.08 eV, and may move the onsets by as much."]}, "run_times": {"this_property": ["HSE06 single point with band energies (12 atoms, 3×3×3 k-mesh, bands at 6 k-points): 22 s on 16 vCPUs (Intel Xeon).", "r²SCAN+rVV10 single point with independent-particle optics (12 atoms, 72 k-points, 36-point k-mesh for the optics, 91 bands, k·p interpolation between the k-points): 67 s on 4 vCPUs (Intel Xeon).", "r²SCAN+rVV10 single point with independent-particle optics (12 atoms, 72 k-points, 1 k-point for the optics, 23 empty bands): 26 s on 4 vCPUs (Intel Xeon).", "Together these used 12 vCPU-minutes."]}}